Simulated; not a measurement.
{"formula": "C32H32N2O3", "space_group": "C2", "property": "spin–orbit splittings at the band edges", "method": {"name": "r²SCAN with spin–orbit coupling", "program": "dft", "known_error": "In our tests on 11 semiconductors with no atom heavier than tellurium, r²SCAN's split-off energies were typically 5% under the measured ones (in Carrier and Wei, arXiv:cond-mat/0403409), while its gaps are usually too narrow, and its spin splittings have had only one test against measurement (Sakano et al., arXiv:1205.3005)."}, "notes": ["The bands, and so the gap, were made self-consistent with spin–orbit coupling, with no atom moved.", "Coordinates of k are in the reciprocal axes of the conventional cell.", "The remaining notes are on the crystal's structure and ground state.", "In a crystal of molecules, the gap in r²SCAN+rVV10 was typically 35 to 45% narrower than by G₀W₀ in our tests."], "structure": {"cell": {"a": 18.032, "b": 5.444, "c": 12.286, "beta": 94.98}, "sites": [["C", "4c", 0.0555, 0, 0.2886], ["C", "4c", 0.0735, 0.4748, 0.6362], ["C", "4c", 0.1055, 0.3014, 0.0858], ["C", "4c", 0.1081, 0.3133, 0.9726], ["C", "4c", 0.1097, 0.6674, 0.6958], ["C", "4c", 0.1135, 0.2863, 0.5927], ["C", "4c", 0.1333, 0.0923, 0.2681], ["C", "4c", 0.1403, 0.1072, 0.146], ["C", "4c", 0.1452, 0.1323, 0.9183], ["C", "4c", 0.1771, 0.9296, 0.0897], ["C", "4c", 0.18, 0.9392, 0.9769], ["C", "4c", 0.1865, 0.6751, 0.7138], ["C", "4c", 0.1908, 0.2956, 0.6108], ["C", "4c", 0.1862, 0.7272, 0.3845], ["C", "4c", 0.1934, 0.9395, 0.3258], ["C", "4c", 0.2283, 0.487, 0.6717], ["H", "4c", 0.013, 0.1142, 0.2451], ["H", "4c", 0.0132, 0.4731, 0.6247], ["H", "4c", 0.0374, 0.9248, 0.9739], ["H", "4c", 0.0484, 0.5995, 0.0916], ["H", "4c", 0.0468, 0.0051, 0.3756], ["H", "4c", 0.0486, 0.8107, 0.2605], ["H", "4c", 0.0768, 0.8118, 0.7283], ["H", "4c", 0.0815, 0.4645, 0.9268], ["H", "4c", 0.0859, 0.136, 0.5476], ["H", "4c", 0.1388, 0.281, 0.2993], ["H", "4c", 0.137, 0.6298, 0.404], ["H", "4c", 0.147, 0.1472, 0.8304], ["H", "4c", 0.204, 0.7788, 0.1352], ["H", "4c", 0.2094, 0.7968, 0.9366], ["H", "4c", 0.2141, 0.8248, 0.7591], ["H", "4c", 0.2344, -0.0162, 0.5352], ["O", "2a", 0, 0.816, 0], ["O", "4c", 0.0694, 0.472, 0.1416], ["N", "4c", 0.2445, 0.142, 0.5766]], "relaxed_in": "r²SCAN+rVV10", "starting_structure": "a measured one from the Crystallography Open Database"}, "values": {"r²SCAN_gap_without_the_coupling_eV": 3.63, "r²SCAN_gap_with_the_coupling_eV": 3.63, "valence_top_at": "zone-boundary point k = (1, 0, 0)", "conduction_bottom_at": "zone-boundary point k = (1, 0, 0)", "valence_spin_splitting_meV": 0, "valence_spin_splitting_coefficient_α_eV_Å": "under 0.05", "conduction_spin_splitting_meV": 0, "conduction_spin_splitting_coefficient_α_eV_Å": "under 0.05"}, "ground_state": {"method": "r²SCAN+rVV10", "program": "dft", "energy_above_hull_meV_per_atom": 144, "magnetic_order": "none"}, "notes_on_the_results": {"notes": ["Without the coupling, neither edge is a threefold level that lies clear of the other bands, so no split-off energy is given.", "Spins at the valence edge: the band's two branches lie within 1 meV of each other. Near the zone-boundary point k = (1, 0, 0) they have no splitting that is linear in k, or one with a coefficient under 0.05 eV Å.", "Spins at the conduction edge: the band's two branches lie within 1 meV of each other. Near the zone-boundary point k = (1, 0, 0) they have no splitting that is linear in k, or one with a coefficient under 0.05 eV Å."]}, "run_times": {"this_property": ["r²SCAN single point, 2 runs (69 atoms): 7 s (25 k-points) and 18 s (81 k-points) on 16 vCPUs (AMD EPYC).", "r²SCAN single point with band energies, 2 runs (69 atoms, 25 k-points): 19 s (bands at 35 k-points) and 21 s (bands at 5 k-points) on 16 vCPUs.", "r²SCAN+SOC single point with band energies (69 atoms, 25 k-points, with a search for the band edges over many further k-points): 91 s on 16 vCPUs (AMD EPYC).", "Together these used 42 vCPU-minutes."]}}